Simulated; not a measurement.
{"formula": "PoCl6F2", "space_group": "P-1", "property": "spin–orbit splittings at the band edges", "method": {"name": "r²SCAN with spin–orbit coupling", "program": "dft", "known_error": "In our tests on 11 semiconductors with no atom heavier than tellurium, r²SCAN's split-off energies were typically 5% under the measured ones (in Carrier and Wei, arXiv:cond-mat/0403409), while its gaps are usually too narrow, and its spin splittings have had only one test against measurement (Sakano et al., arXiv:1205.3005)."}, "notes": ["The bands, and so the gap, were made self-consistent with spin–orbit coupling, with no atom moved.", "The crystal has an inversion, which with time reversal keeps every level twofold, so no band's spins are split.", "Coordinates of k are in the reciprocal axes of the conventional cell.", "The remaining notes are on the crystal's structure and ground state.", "Nearly all the compounds of Po from which the hull is built are copies of like elements' compounds, so a missing competing phase is likelier than usual.", "The ground state's two gaps alone don't show whether spin–orbit coupling has inverted the bands.", "Without spin–orbit coupling, the gap in r²SCAN+rVV10 of a compound of Pb, Bi or Po can be far wider than the real one, as it is in PbTe and Bi₂Te₃.", "With spin–orbit coupling a gap in r²SCAN+rVV10 is usually too narrow, unless the bands are inverted, so it needn't be nearer the real one than the gap without."], "caution": "Some of these results are doubtful; see the notes after them.", "values": {"r²SCAN_gap_without_the_coupling_eV": 0.87, "r²SCAN_gap_with_the_coupling_eV": 0.53, "valence_top_at": "Γ", "conduction_bottom_at": "zone-boundary point k = (0, 0.5, 0)", "valence_spin_splitting_meV": 0, "valence_spin_splitting_coefficient_α_eV_Å": 0, "conduction_spin_splitting_meV": 0, "conduction_spin_splitting_coefficient_α_eV_Å": 0}, "structure": {"cell": {"a": 3.747, "b": 8.098, "c": 7.545, "alpha": 77.85, "beta": 86.06, "gamma": 76.89}, "sites": [["Po", "1a", 0, 0, 0], ["Cl", "2i", 0.0628, 0.5455, 0.3695], ["Cl", "2i", 0.0761, 0.904, 0.6107], ["Cl", "2i", 0.1898, 0.6856, 0.9655], ["F", "2i", 0.4836, 0.0731, 0.8362]], "relaxed_in": "r²SCAN+rVV10", "starting_structure": "a guess, made by putting other elements into another crystal's structure, with its cell estimated from like compounds, by learned potentials and a fit to DFT's volumes"}, "ground_state": {"method": "r²SCAN+rVV10", "program": "dft", "energy_above_hull_meV_per_atom": 116, "magnetic_order": "none"}, "notes_on_the_results": {"notes": ["In so narrow a gap the coupling may have inverted the bands, which this calculation doesn't check.", "Without the coupling, neither edge is a threefold level that lies clear of the other bands, so no split-off energy is given."]}, "run_times": {"this_property": ["r²SCAN single point (9 atoms, 54 k-points): 17 s on 4 vCPUs (Intel Xeon).", "r²SCAN single point (9 atoms, 192 k-points): 13 s on 16 vCPUs (Intel Xeon).", "r²SCAN single point with band energies (9 atoms, 112 k-points, bands at 292 k-points): 15 s on 16 vCPUs (Intel Xeon).", "r²SCAN single point with band energies (9 atoms, 112 k-points, bands at 23 k-points): 38 s on 4 vCPUs (Intel Xeon).", "r²SCAN+SOC single point with band energies (9 atoms, 72 k-points, with a search for the band edges over many further k-points): 3.9 min on 16 vCPUs (Intel Xeon).", "Together these used 74 vCPU-minutes."]}}